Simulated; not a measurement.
{"formula": "Y2RuGa3", "space_group": "P6_3/mmc", "property": "Bader charges", "method": {"name": "r²SCAN, with Bader's analysis of the density", "program": "our DFT code", "known_error": "In our tests on over 100 crystals, our DFT code's and VASP's mean charges of an element differed by 0.01 e in the median, and by about 0.3 e at most, in perchlorates, where our DFT code's match a calculation with all the electrons."}, "notes": ["A Bader charge is not an oxidation state: in a salt it's usually smaller, and in an alloy it also counts how the atoms share the space.", "Our own script averages the atoms' charges, and gives any maximum of the density on a bond between two like atoms of a non-metal or metalloid to those atoms.", "Electrons between the atoms, as in an electride, count as an atom's unless the density has a maximum there."], "structure": {"cell": {"a": 5.446, "c": 8.665}, "sites": [["Y", "4f", "1/3", "2/3", 0.0524], ["Ru", "2a", 0, 0, 0], ["Ga", "6h", 0.8361, 0.6722, 0.25]], "relaxed_in": "r²SCAN", "starting_structure": "a calculated one from the Alexandria database"}, "values": {"mean_charges_e": {"Y": 1.53, "Ru": -1.29, "Ga": -0.59}, "mean_basin_volumes_Å3": {"Y": 15.8, "Ru": 22.6, "Ga": 19.0}}, "ground_state": {"method": "r²SCAN", "program": "our DFT code", "energy_above_hull_meV_per_atom": 0, "magnetic_order": "none"}, "run_times": {"this_property": ["Our DFT code, r²SCAN single point with Bader charges (12 atoms, 486 k-points): 27 s on 4 vCPUs (AMD EPYC)."]}}